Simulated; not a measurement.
{"formula": "Cs2ThPo3", "space_group": "C2/m", "property": "orbital make-up of the electronic states", "method": {"name": "r²SCAN+rVV10, with Löwdin's projections of the states", "program": "our DFT code", "known_error": "In our tests on 61 crystals, our DFT code and VASP agreed within 0.05 eV on a centre and 1 point on a share nine times in ten, but another choice of orbitals often changes a share by 10 to 60% of itself, and typically moves a centre by 0.1 eV, or by 0.3 for an early metal's d and 0.7 for a metal's p."}, "notes": ["Our DFT code projects the states on free atoms' orbitals, made orthogonal by Löwdin's method, and our own script averages over energy, so counts and shares are approximate.", "A shell's centre is the mean energy of the middle 80% of its filled states, over all its element's atoms, and its marks are the means around their 10% and 90% points. Its count includes its share of the bonds, so a formally empty shell has one too.", "Energies are from the valence-band top, and states are counted down to −12 eV, or −17 for Cs 5p, Th 6d and Po 6p. A shell may have gaps between its marks, so its centre is a mean and needn't be a level. Weight in a distant band can pull a mark far out, and the centre too.", "The shares of the highest filled and the lowest empty state are means over any states that are degenerate with them. Those within 0.3 eV can differ, since a flatter band nearby can outweigh that state.", "In reality the 5f states of Th are much changed by spin–orbit coupling and by correlation, which are left out, so their figures are only a rough guide.", "The rest of the states lies in shells that aren't named, such as most elements' outer s, or in no orbital, as between the atoms. Most metals' empty p shells aren't projected on, so their neighbours' counts and shares take in part of that weight.", "The empty d shell of Cs isn't projected on, so the other atoms' shares take in part of that weight.", "The d shell of Th is wide enough to take in part of the neighbours' states, so its weight in the filled states can be too high.", "The f shell of Th is empty in the free atom, so its count is mixed in from other states, and its weight in the filled states depends much on the projection.", "r²SCAN puts the empty f levels of Th too low, so their share of the lowest empty states can be too high.", "These states are calculated without spin–orbit coupling, which would split Cs 5p, Po 6p, Th 5f and Th 6d.", "The remaining notes are on the crystal's structure and ground state.", "Nearly all the compounds of Po from which the hull is built are copies of like elements' compounds, so a missing competing phase is likelier than usual.", "Without spin–orbit coupling, the gap in r²SCAN+rVV10 of a compound of Pb, Bi or Po can be far wider than the real one, as it is in PbTe and Bi₂Te₃.", "With spin–orbit coupling a gap in r²SCAN+rVV10 is usually too narrow, so it needn't be nearer the real one than the gap without."], "structure": {"cell": {"a": 8.59, "b": 14.805, "c": 9.427, "beta": 107.71}, "sites": [["Cs", "2a", 0, 0, 0], ["Cs", "2d", 0, 0.5, 0.5], ["Cs", "4g", 0, 0.3525, 0], ["Th", "4h", 0, 0.1689, 0.5], ["Po", "4i", 0.1878, 0, 0.6979], ["Po", "8j", 0.2384, 0.1906, 0.292]], "relaxed_in": "r²SCAN+rVV10", "starting_structure": "a guess, made by putting other elements into another crystal's structure, with its cell estimated from like compounds, by learned potentials and a fit to DFT's volumes"}, "values": {"filled_shells": {"Cs 5p": {"electrons_per_atom": 6.0, "centre_eV": -8.35, "lower_mark_eV": -8.7, "upper_mark_eV": -7.8}, "Th 6d": {"electrons_per_atom": 2.3, "centre_eV": -1.72, "lower_mark_eV": -8.0, "upper_mark_eV": -0.7}, "Th 5f": {"electrons_per_atom": 0.6, "centre_eV": -0.46, "lower_mark_eV": -2.1, "upper_mark_eV": -0.1}, "Po 6p": {"electrons_per_atom": 4.7, "centre_eV": -0.99, "lower_mark_eV": -2.1, "upper_mark_eV": -0.2}}, "shares_within_0.3_eV_of_the_valence_band_top_percent": {"Po 6p": 86, "Th 5f": 8, "Th 6d": 2, "the rest": 4}, "shares_within_0.3_eV_of_the_conduction_band_bottom_percent": {"Th 6d": 49, "Th 5f": 27, "Po 6p": 5, "the rest": 19}, "shares_of_the_highest_filled_state_percent": {"Po 6p": 90, "Th 5f": 6, "the rest": 4}, "shares_of_the_lowest_empty_state_percent": {"Th 6d": 53, "Th 5f": 11, "Po 6p": 4, "the rest": 32}}, "ground_state": {"method": "r²SCAN+rVV10", "program": "our DFT code", "energy_above_hull_meV_per_atom": 0, "magnetic_order": "none"}, "notes_on_the_results": {"notes": ["The highest energy at which Cs 5p holds most of the states is −7.80 eV, and the next band begins 5.25 eV above that."]}, "run_times": {"this_property": ["Our DFT code, r²SCAN+rVV10 single point with density of states (12 atoms, 48 k-points, 448-point k-mesh for the density of states): 2.0 min on 16 vCPUs (Intel Xeon)."]}}